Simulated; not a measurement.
{"formula": "K3GdI6", "space_group": "C2", "property": "electric field gradients and quadrupole couplings", "method": {"name": "r²SCAN+rVV10", "program": "dft", "known_error": "In our tests on 74 crystals, none a known magnet or with a U, 83 quadrupole couplings lay typically 10% from the measured ones, but small ones can be far off, and in four salts with nearly degenerate d orbitals Fe's Mössbauer splittings were mostly 1.6 to 3 times too large."}, "notes": ["The gradients are for atoms at rest. Vzz is the tensor's principal value of largest size. A coupling is the size of eQVzz/h, for the isotope's tabulated quadrupole moment Q (Stone, IAEA, INDC(NDS)-0833, 2021). A site's number counts its element's sites in the structure's order.", "Spin–orbit coupling is left out, which can move the gradients at and beside Gd and I. In our tests it moved some heavy elements' by next to nothing, and Bi's in Bi₂Se₃ by over half.", "The gradient at Gd is less sure than the known error says: in our tests on three metals, Gd's was 0.4 to 1.6 times the measured one.", "The gradients are those of the magnetic state, whose order, uneven filling of the orbitals or slight distortion can give a site a gradient or an asymmetry that the structure's symmetry forbids. Where it makes a site's atoms differ, the largest is given. An NQR line leaves out the hyperfine field of that order, which would split it.", "The remaining notes are on the crystal's structure and ground state.", "The gap of a halide in r²SCAN+rVV10 is typically 25 to 35% too narrow, by our tests.", "With spin–orbit coupling a gap in r²SCAN+rVV10 is usually too narrow, so it needn't be nearer the real one than the gap without.", "r²SCAN+rVV10 can choose the wrong magnetic order, or give one to a crystal that really has none."], "caution": "Some of these results are doubtful; see the notes after them.", "structure": {"cell": {"a": 8.472, "b": 14.386, "c": 8.153, "beta": 111.08}, "sites": [["K", "2a", 0, 0, 0], ["K", "2a", 0, 0.329, 0], ["K", "2b", 0, 0.8458, 0.5], ["Gd", "2a", 0, 0.6628, 0], ["I", "4c", 0.2109, 0.6625, 0.7628], ["I", "4c", 0.2326, 0.8122, 0.2353], ["I", "4c", 0.2315, 0.5147, 0.2396]], "relaxed_in": "r²SCAN+rVV10", "starting_structure": "a calculated one, made by putting other elements into a structure from the Materials Project or the Crystallography Open Database and relaxing it with the learned potential PET-OMat"}, "values": {"sites": {"K1": {"Vzz_1e21_V_per_m2": 0.53, "asymmetry": 0.22, "isotope": "39K", "quadrupole_coupling_size_MHz": 0.766, "highest_NQR_line_MHz": 0.386}, "K2": {"Vzz_1e21_V_per_m2": 0.48, "asymmetry": 0.3, "isotope": "39K", "quadrupole_coupling_size_MHz": 0.698, "highest_NQR_line_MHz": 0.354}, "K3": {"Vzz_1e21_V_per_m2": 0.45, "asymmetry": 0.45, "isotope": "39K", "quadrupole_coupling_size_MHz": 0.661, "highest_NQR_line_MHz": 0.341}, "Gd": {"Vzz_1e21_V_per_m2": 1.53, "asymmetry": 0.99, "isotope": "155Gd", "quadrupole_coupling_size_MHz": 47.0, "highest_NQR_line_MHz": 27.1}, "I1": {"Vzz_1e21_V_per_m2": 10.6, "asymmetry": 0.57, "Vzz_axis": "towards a neighbouring Gd", "isotope": "127I", "quadrupole_coupling_size_MHz": 176, "highest_NQR_line_MHz": 50.1}, "I2": {"Vzz_1e21_V_per_m2": 10.8, "asymmetry": 0.5, "Vzz_axis": "towards a neighbouring Gd", "isotope": "127I", "quadrupole_coupling_size_MHz": 180, "highest_NQR_line_MHz": 51.8}, "I3": {"Vzz_1e21_V_per_m2": 15.2, "asymmetry": 0.04, "Vzz_axis": "towards a neighbouring Gd", "isotope": "127I", "quadrupole_coupling_size_MHz": 253, "highest_NQR_line_MHz": 75.8}}}, "ground_state": {"method": "r²SCAN+rVV10", "program": "dft", "energy_above_hull_meV_per_atom": 40, "magnetic_order": "ferromagnetic", "kind_of_order_is_decided_in_this_method": false}, "notes_on_the_results": {"notes": ["By Löwdin's projections, I1's p orbital along the axis of Vzz holds 1.77 electrons, and the two across it 1.88 each on average; I2's p orbital along the axis of Vzz holds 1.77 electrons, and the two across it 1.88 each on average; I3's p orbital along the axis of Vzz holds 1.77 electrons, and the two across it 1.89 each on average. These counts move charge from anions to cations, so they compare only between sites with like neighbours, and to about 0.03 electron. In our tests an imbalance of under 0.2 electron followed the gradient poorly.", "Where the asymmetry is near 1, Vzz's sign and axis say little.", "The remaining notes are on the crystal's structure and ground state.", "The magnetic order is undecided, since the lowest states are too close to rank with confidence. The spins lie 8.2 Å or more apart and hardly couple, so they would be paramagnetic at all but the lowest temperatures."]}, "run_times": {"this_property": ["r²SCAN+rVV10 single point with electric field gradients (10 atoms, 96 k-points, spin-polarised): 96 s on 16 vCPUs (Intel Xeon).", "r²SCAN+rVV10 single point (10 atoms, 96 k-points, spin-polarised): 2.3 min on 16 vCPUs (Intel Xeon).", "Together these used 62 vCPU-minutes."]}}